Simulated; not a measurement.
{"formula": "K2NaCu2Cl6", "space_group": "C2/m", "property": "electric field gradients and quadrupole couplings", "method": {"name": "r²SCAN+U+rVV10 (U = 3 eV on Cu)", "program": "dft", "known_error": "In our tests on 74 crystals, none a known magnet or with a U, 83 quadrupole couplings lay typically 10% from the measured ones, but small ones can be far off, and in four salts with nearly degenerate d orbitals Fe's Mössbauer splittings were mostly 1.6 to 3 times too large."}, "notes": ["The gradients are for atoms at rest. Vzz is the tensor's principal value of largest size. A coupling is the size of eQVzz/h, for the isotope's tabulated quadrupole moment Q (Stone, IAEA, INDC(NDS)-0833, 2021). A site's number counts its element's sites in the structure's order.", "The gradients are those of the magnetic state, whose order, uneven filling of the orbitals or slight distortion can give a site a gradient or an asymmetry that the structure's symmetry forbids. Where it makes a site's atoms differ, the largest is given. An NQR line leaves out the hyperfine field of that order, which would split it.", "The remaining notes are on the crystal's structure and ground state.", "r²SCAN+U+rVV10 can choose the wrong magnetic order, or give one to a crystal that really has none."], "caution": "Some of these results are doubtful; see the notes after them.", "values": {"sites": {"K": {"Vzz_1e21_V_per_m2": -0.85, "asymmetry": 0.38, "isotope": "39K", "quadrupole_coupling_size_MHz": 1.24, "highest_NQR_line_MHz": 0.635}, "Na": {"Vzz_1e21_V_per_m2": -0.51, "asymmetry": 0.84, "isotope": "23Na", "quadrupole_coupling_size_MHz": 1.28, "highest_NQR_line_MHz": 0.712}, "Cu": {"Vzz_1e21_V_per_m2": -3.63, "asymmetry": 0.34, "Vzz_axis": "at 12° to its shortest bond (to Cl)", "isotope": "63Cu", "quadrupole_coupling_size_MHz": 19.3, "highest_NQR_line_MHz": 9.84}, "Cl1": {"Vzz_1e21_V_per_m2": 8.32, "asymmetry": 0.43, "isotope": "35Cl", "quadrupole_coupling_size_MHz": 16.4, "highest_NQR_line_MHz": 8.47}, "Cl2": {"Vzz_1e21_V_per_m2": 10.9, "asymmetry": 0.13, "isotope": "35Cl", "quadrupole_coupling_size_MHz": 21.5, "highest_NQR_line_MHz": 10.8}}}, "structure": {"cell": {"a": 12.481, "b": 6.951, "c": 7.424, "beta": 118.34}, "sites": [["K", "4i", 0.2236, 0, 0.7003], ["Na", "2a", 0, 0, 0], ["Cu", "4i", 0.4459, 0, 0.2808], ["Cl", "4i", 0.248, 0, 0.1363], ["Cl", "8j", 0.0623, 0.2503, 0.3172]], "relaxed_in": "r²SCAN+U+rVV10 (U = 3 eV on Cu)", "starting_structure": "a calculated one from the Alexandria database"}, "ground_state": {"method": "r²SCAN+U+rVV10", "program": "dft", "energy_above_hull_meV_per_atom": 74, "magnetic_order": "ferromagnetic", "kind_of_order_is_decided_in_this_method": false}, "notes_on_the_results": {"notes": ["By Löwdin's projections, Cu's d orbitals hold 9.65 electrons, and dxy + dx²−y² − (dxz + dyz)/2 − dz² is +0.07, with z along the axis of Vzz. These counts move charge from anions to cations, so they compare only between sites with like neighbours, and to about 0.03 electron. A positive imbalance makes Vzz more positive, but uneven p orbitals, which aren't counted, often outweigh it.", "At K, Na, Cl1 and Cl2, a coarser mesh of k-points may change the gradient by up to a quarter, or by 0.04 × 10²¹ V/m² where it is small.", "Where the asymmetry is near 1, Vzz's sign and axis say little.", "The remaining notes are on the crystal's structure and ground state.", "The magnetic order is undecided, since the lowest states are too close to rank with confidence.", "The electrons with a U may settle in several states, and this is the lowest that a search found in this cell.", "The ground state's Fermi level lies about 0.2 eV above a gap of about 0.5 eV, with 1 electron between them for every 11 atoms, and about 0.3 eV below a gap of about 3.4 eV, with 1 hole between them for every 11 atoms.", "The crystal comes out as a metal with its U, which suits insulators: a U favours moments, and an order of charges or orbitals that would open a gap can be missed."]}, "run_times": {"this_property": ["r²SCAN+U+rVV10 single point with electric field gradients, 2 runs (11 atoms, spin-polarised): 40 s (336 k-points) and 2.0 min (648 k-points) on 16 vCPUs (Intel Xeon).", "r²SCAN+U+rVV10 single point (11 atoms, 336 k-points, spin-polarised): 67 s on 16 vCPUs (Intel Xeon).", "Together these used 61 vCPU-minutes."]}}